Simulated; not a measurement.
{"formula": "SrFeSbO5", "space_group": "C2/c", "property": "orbital make-up of the electronic states", "method": {"name": "r²SCAN+U (U = 2.5 eV on Fe), with Löwdin's projections of the states", "program": "our DFT code", "known_error": "In our tests on eleven compounds of Cr to Ni, VASP's U, which acts on other orbitals than our DFT code's, gave the d states 1 to 9 points more of the valence edge, in one made the lowest empty state another band's, and moved the d states' centre up by up to 0.4 eV and the anion's p down by up to 0.6 in the five where those were compared, while another choice of orbitals often changes a share by 10 to 60% of itself."}, "notes": ["Our DFT code projects the states on free atoms' orbitals, made orthogonal by Löwdin's method, and our own script averages over energy, so counts and shares are approximate.", "A shell's centre is the mean energy of the middle 80% of its filled states, over all its element's atoms, and its marks are the means around their 10% and 90% points. Its count includes its share of the bonds, so a formally empty shell has one too.", "What a shell has below the lowest energy that is counted, as in the 2s bands of N, O and F, is left out, so its count can be short.", "Energies are from the valence-band top, and states are counted down to −12 eV, or −17 for Sb 5s. A shell may have gaps between its marks, so its centre is a mean and needn't be a level. Weight in a distant band can pull a mark far out, and the centre too.", "The U lowers the filled states of the shell that it acts on and raises the empty ones, so these figures depend on its size.", "The shares of the highest filled and the lowest empty state are means over any states that are degenerate with them. Those within 0.3 eV can differ, since a flatter band nearby can outweigh that state.", "The rest of the states lies in shells that aren't named, such as most elements' outer s, or in no orbital, as between the atoms. Most metals' empty p shells aren't projected on, so their neighbours' counts and shares take in part of that weight.", "The empty d shell of Sr is projected on for the shares, and not for the counts.", "The d shell of Sr is wide enough to take in part of the neighbours' states, so its weight in the filled states can be too high.", "These states are calculated without spin–orbit coupling, which would split Sb 5p.", "The remaining notes are on the crystal's structure and ground state.", "In our tests on oxides, the gap in r²SCAN with a U missed measured ones by 0.5 eV on average, and was about as often too wide as too narrow.", "r²SCAN+U can choose the wrong magnetic order, or give one to a crystal that really has none."], "values": {"filled_shells": {"Fe 3d": {"electrons_per_atom": 5.7, "centre_eV": -4.99, "lower_mark_eV": -6.5, "upper_mark_eV": -1.2}, "Sb 5s": {"electrons_per_atom": 0.7, "centre_eV": -8.12, "lower_mark_eV": -9.0, "upper_mark_eV": -5.2}, "Sb 5p": {"electrons_per_atom": 1.0, "centre_eV": -4.71, "lower_mark_eV": -6.6, "upper_mark_eV": -2.7}, "O 2p": {"electrons_per_atom": 5.2, "centre_eV": -2.23, "lower_mark_eV": -5.5, "upper_mark_eV": -0.6}}, "shares_within_0.3_eV_of_the_valence_band_top_percent": {"O 2p": 87, "Fe 3d": 10, "Sr 4d": 1, "the rest": 2}, "shares_within_0.3_eV_of_the_conduction_band_bottom_percent": {"Fe 3d": 78, "O 2p": 10, "Sb 5s": 6, "Sr 4d": 1, "Sb 5p": 1, "the rest": 4}, "shares_of_the_highest_filled_state_percent": {"O 2p": 88, "Fe 3d": 10, "the rest": 1}, "shares_of_the_lowest_empty_state_percent": {"Fe 3d": 58, "Sb 5s": 13, "O 2p": 11, "Sr 4d": 1, "the rest": 16}}, "structure": {"cell": {"a": 6.887, "b": 9.395, "c": 7.4, "beta": 113.45}, "sites": [["Sr", "4e", 0, 0.3328, 0.25], ["Fe", "4e", 0, 0.6869, 0.25], ["Sb", "4a", 0, 0, 0], ["O", "4e", 0, 0.0696, 0.25], ["O", "8f", 0.0979, 0.1963, 0.5974], ["O", "8f", 0.1994, 0.4416, 0.9185]], "relaxed_in": "r²SCAN+U (U = 2.5 eV on Fe)", "starting_structure": "a calculated one from the Alexandria database"}, "ground_state": {"method": "r²SCAN+U", "program": "our DFT code", "energy_above_hull_meV_per_atom": 18, "magnetic_order": "antiferromagnetic"}, "run_times": {"this_property": ["Our DFT code, r²SCAN+U single point with density of states, 2 runs (32 atoms, 48 k-points, 432-point k-mesh for the density of states, spin-polarised): 5.2 to 5.8 min each on 16 vCPUs (AMD EPYC).", "Of these, the runs added for the analysis of the shells (methods run: r²SCAN+U) used 83 vCPU-minutes.", "Of these, the runs added for the analysis of the band edges (methods run: r²SCAN+U) used 93 vCPU-minutes.", "A calculation may also rest on runs that weren't added for it."]}}